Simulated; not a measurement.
{"defect": "interstitial Ga", "place": "1.0 Å into the amorphous InGa₃Zn₂O₈ from interface 2, amorphous InGa₃Zn₂O₈ over amorphous HfO₂", "stack": "amorphous HfO₂ on amorphous InGa₃Zn₂O₈", "series": ["interstitial Ga in a stack of amorphous HfO₂ on amorphous InGa₃Zn₂O₈, by its depth at interface 2, amorphous InGa₃Zn₂O₈ over amorphous HfO₂"], "model": "The clean cell has 260 atoms and is 11.0 × 11.0 Å in the plane. It repeats 14 Å of amorphous InGa₃Zn₂O₈ and 12 Å of amorphous HfO₂, with no vacuum. The periodic stack has 14 Å of amorphous InGa₃Zn₂O₈ and 12 Å of amorphous HfO₂, with two abrupt interfaces and no hydrogen. Both glasses were melted and quenched together, with walls to keep their cations from mixing, on the learned potential NEP89, and then annealed on the learned potential PET-MAD, while a restraint kept the layers from polarising along the normal. This one was chosen from 8 that r²SCAN relaxed, by their energies, gaps, built-in fields and odd coordinations. It was quenched as InGaZnO₄, and Ga then replaced half of the In, evenly in depth and on the sites with fewer neighbours. r²SCAN aged it by keeping whichever of 601 local disturbances lowered it, and relaxed its atoms and its period at a fixed area. The glass rearranged on that replacement, with atoms moving by up to 2.3 Å, so a site may have other neighbours than in the InGaZnO₄ stack. It is one model of many possible local structures.", "method": "Plane-wave PAW DFT in our DFT code, with waves that fade out about a cutoff of 510 eV and end at 561, the one k-point (¼, ¼, ¼) and 0.01 eV of Gaussian smearing. The meta-GGA r²SCAN and the screened hybrid HSE06 each relaxed all the atoms, at a fixed lattice. The learned potential PET-MAD, which knows no charge, relaxed 74 starts near this site and proposed 32 forms. Rough neutral single points, and then the relaxed states' orbitals, suggested which charges could be stable with the Fermi level between about -0.2 and 4.5 eV on HSE06's scale below. No charge past ±4 was tried, nor past ±2 in a cell that differs from the clean one only by an O atom or an added H. r²SCAN relaxed the likeliest forms, and some that were built by rule, with the charge +3, +2, +1 or 0. In each charge that it held, it also relaxed any new form among the lowest two that another learned potential found from those forms and 32 or more distortions. That search had two rounds, whose starts and forms are counted together, repeats included. The second had more and other distortions, and handed up to twice as many forms to r²SCAN. HSE06 relaxed the lowest of them and further starts, with the charge +3, +2 or +1. Each charge's lowest state was then solved again, in every functional, with a free spin and a search for lower electronic states. A charge counts only if it stays at the defect. Its periodic images are removed by this study's own solution of Komsa and Pasquarello's model, with a Gaussian charge and a fitted dipole between layers of calculated permittivity, lined up at the far atoms. As a check, HSE06 relaxed each state again in a cell of twice the area, without that search. A layer's band edges are calculated apart, in the same functional on a k-mesh, and lined up by the potential at its inner atoms. They are the bulk material's, and lack a thin layer's confinement, though a monolayer's are those of the lone sheet. A crystal's have r²SCAN's shift from spin–orbit coupling, which nothing else has, and a glass's lie in the tails of its bands. No energy has vibrations or temperature.", "known_errors": "Against 10 measured levels of dangling bonds at Si and SiC under SiO₂, HSE06 was 0.58 eV off on average (28% of the gap). That failed our check, as it did no better between like cases than predicting no change. On Si its +1/0 levels were on average 0.31 eV too low (28%), and its 0/−1 levels 0.13 eV too high (12%). On SiC those of a C adatom over a second-layer C, which may not be the measured centre, were 2.01 eV too high (62%). Against 46 measured levels of main-group defects in bulk crystals, placed in the middle of such stacks' channels, HSE06 gave a value for 43, and was 0.13 eV off on average (7% of the gap). That missed our marks, but beat predicting no change between like cases. Against 24 measured levels of transition metals placed likewise, HSE06 was 0.18 eV off on average (13% of the gap). That passed our check. Against 9 measured levels in insulators, which are less surely assigned, HSE06 gave a value for 7, and was 0.54 eV off on average (8% of the insulator's calculated gap), mostly too low. That missed our marks, but beat predicting no change between like cases. Against 36 measured valence offsets at insulators, HSE06 was 0.73 eV off on average (36% of their size), mostly too low. That missed our marks, but beat predicting no change between like cases. HSE06's isotropic hyperfine couplings were a median of 22% from 9 measured ones. That missed our marks, but beat predicting no change between like cases. A 4×4 k-mesh moved r²SCAN's formation energies of seven defects by up to 0.03 eV (about 1%) in a stack on Si that is 12 Å wide, and a Si vacancy's by 0.18 eV (about 5%) in one of 11 Å. The search for forms had one round unless the method says two, and it can miss a lower one, above all in a glass. After one round, a harder search put some charge over 0.1 eV lower in r²SCAN in 18 of 70 random defects, by 0.55 eV on average (19% of those formation energies) and up to 1.3. After two, a third round did so in 8 of 50 others, by 0.47 eV on average (23% of those formation energies) and up to 1.0. A state with fewer than two unpaired electrons had our DFT code's light search for lower electronic states, and its standard one lowered none of 180 such states. In 139 defects, VASP's r²SCAN levels on the same structures differed by 0.02 eV on average (0.8% of the first layer's HSE06 gap).", "notes": ["In HSE06 these atoms have left their sites in the clean stack, by up to 2.8 Å: in charge +3 and +2, Zn46. The energies and levels of such a charge include that rearrangement.", "In HSE06's charge +3 the added atom has pushed one of the stack's own over 2 Å away. The place given is the added atom's, and the trap may lie several Å from it.", "In HSE06's charge +3, +2 and +1 the atoms that have moved or rebonded reach nearly or right across the cell, so that form may need its own periodic images. ", "A level within about 1 eV of an edge of amorphous InGa₃Zn₂O₈ may be that of a carrier which the glass traps by itself, beside the defect.", "In HSE06 the valence band of amorphous HfO₂ reaches into the gap of amorphous InGa₃Zn₂O₈, to 0.10 eV, so a level or a Fermi level under that lies in that band.", "At a level outside the gap of amorphous InGa₃Zn₂O₈, one of the two charges would in time give its carrier to those bands. It stays at the defect here, since this thin cell's gap is wider or its own atoms hold it."], "conventions": "Edges, levels and orbitals count from each functional's own valence edge of amorphous InGa₃Zn₂O₈, where that layer comes nearest to the defect. A formation energy has the Fermi level there, and exchanges atoms with α-Ga. A solid element has its r²SCAN structure, a dense k-mesh, and no spin unless it's Cr, Mn, Fe, Co or Ni. A hybrid's energy for a metal is a doubtful zero, as the program often warned there of an unstable state, and its search lowered Co and Ni by 0.1 to 0.3 eV an atom. Atoms keep their numbers in the clean stack. The near atoms' places count from the defect's centre, with z across the layers. Each is at its periodic image nearest that, so a bond may cross the cell's edge. An IAO charge is an atom's charge in our DFT code's intrinsic atomic orbitals. A distortion includes any shift of whole layers against each other, which so small a cell can exaggerate.", "band_edges_eV": {"HSE06": {"amorphous InGa₃Zn₂O₈": {"valence": 0.0, "conduction": 2.86}, "amorphous HfO₂": {"valence": 0.1, "conduction": 5.65}}, "HISS": {"amorphous InGa₃Zn₂O₈": {"valence": 0.0, "conduction": 3.81}, "amorphous HfO₂": {"valence": 0.16, "conduction": 6.52}}, "TASK": {"amorphous InGa₃Zn₂O₈": {"valence": 0.0, "conduction": 2.71}, "amorphous HfO₂": {"valence": -0.06, "conduction": 5.26}}, "r²SCAN": {"amorphous InGa₃Zn₂O₈": {"valence": 0.0, "conduction": 1.71}, "amorphous HfO₂": {"valence": -0.05, "conduction": 4.4}}}, "lowest held charges as the Fermi level rises through the gap of amorphous InGa₃Zn₂O₈": {"HSE06": ["+3"], "HISS": ["+3", "+1"], "TASK": ["+3", "+1"], "r²SCAN": ["+3"]}, "charge_transition_levels": [{"charges": "+3/+2", "eV": {"HSE06": 3.54, "HISS": 3.98, "TASK": 3.16, "r²SCAN": 2.67}, "against amorphous InGa₃Zn₂O₈": {"over the conduction edge": ["HSE06", "HISS", "TASK", "r²SCAN"]}, "in_HSE06": {"both_charges_can_be_the_lowest": false, "mass_weighted_distortion_angstrom_root_u": 21.7, "note": "The two charges differ in their bonds, so the distortion and any relaxation energy include that rebonding, which may have a barrier.", "from the edges of amorphous InGa₃Zn₂O₈, eV": {"over_valence": 3.54, "under_conduction": -0.68}, "from the edges of amorphous HfO₂, eV": {"over_valence": 3.44, "under_conduction": 2.11}, "at the fixed atoms of charge +2": {"vertical_level_eV": 1.4, "relaxation_energy_eV": 2.13}}}, {"charges": "+3/+1", "eV": {"HSE06": 3.16, "HISS": 3.75, "TASK": 2.55, "r²SCAN": 2.19}, "against amorphous InGa₃Zn₂O₈": {"over the conduction edge": ["HSE06", "r²SCAN"], "in the gap": ["HISS", "TASK"]}, "in_HSE06": {"both_charges_can_be_the_lowest": true, "mass_weighted_distortion_angstrom_root_u": 32.2, "note": "The two charges differ in their bonds, so the distortion and any relaxation energy include that rebonding, which may have a barrier.", "from the edges of amorphous InGa₃Zn₂O₈, eV": {"over_valence": 3.16, "under_conduction": -0.3}, "from the edges of amorphous HfO₂, eV": {"over_valence": 3.06, "under_conduction": 2.49}}}, {"charges": "+2/+1", "eV": {"HSE06": 2.78, "HISS": 3.53, "TASK": 1.94, "r²SCAN": 1.72}, "against amorphous InGa₃Zn₂O₈": {"in the gap": ["HSE06", "HISS", "TASK"], "over the conduction edge": ["r²SCAN"]}, "in_HSE06": {"both_charges_can_be_the_lowest": false, "mass_weighted_distortion_angstrom_root_u": 27.8, "note": "The two charges differ in their bonds, so the distortion and any relaxation energy include that rebonding, which may have a barrier.", "from the edges of amorphous InGa₃Zn₂O₈, eV": {"over_valence": 2.78, "under_conduction": 0.08}, "from the edges of amorphous HfO₂, eV": {"over_valence": 2.68, "under_conduction": 2.87}, "at the fixed atoms of charge +1": {"vertical_level_eV": 0.36, "relaxation_energy_eV": 2.42}}}], "U = E(q+1) + E(q−1) − 2E(q), in eV, by q": {"+2": {"HSE06": -0.76, "HISS": -0.45, "TASK": -1.22, "r²SCAN": -0.95}}, "charge_states": [{"charge": "+3", "formation_energy_eV": {"HSE06": -7.95, "HISS": -9.88, "r²SCAN": -5.35}, "in_HSE06": {"net_spin_moment_mu_B": 0, "atoms": [{"atom": "Ga261", "bonds_angstrom": {"O81": 1.876, "O61": 1.891, "O99": 1.9, "O238": 1.903, "O108": 2.197}, "iao_charge": 1.01}, {"atom": "Ga7", "bonds_angstrom": {"O74": 1.881, "O107": 1.95, "O133": 1.964, "O181": 1.987, "O225": 1.989}, "iao_charge": 1.06, "iao_charge_in_the_clean_stack": 1.06}, {"atom": "O224", "bonds_angstrom": {"Hf152": 2.027, "Hf145": 2.059, "Hf157": 2.12}, "bond_angles_degrees": [105.9, 107.3, 130.4], "iao_charge": -0.73, "iao_charge_in_the_clean_stack": -0.78}, {"atom": "Ga27", "bonds_angstrom": {"O61": 1.848, "O181": 1.929, "O70": 1.932, "O240": 1.95, "O75": 1.997}, "iao_charge": 1.07, "iao_charge_in_the_clean_stack": 1.04}, {"atom": "O81", "bonds_angstrom": {"Ga261": 1.876, "Zn43": 1.951, "Zn46": 1.955, "Zn54": 1.98}, "bond_angles_degrees": [92.3, 100.1, 106.5, 116.3, 119.8, 120.1], "iao_charge": -1.17, "iao_charge_in_the_clean_stack": -1.16}, {"atom": "In38", "bonds_angstrom": {"O98": 2.061, "O203": 2.073, "O123": 2.156, "O133": 2.231, "O134": 2.234, "O228": 2.26}, "iao_charge": 1.22, "iao_charge_in_the_clean_stack": 1.2}, {"atom": "O62", "bonds_angstrom": {"Ga31": 1.872, "Ga35": 1.948, "Hf169": 2.299, "Hf149": 2.596}, "bond_angles_degrees": [88.1, 98.8, 100.6, 115.2, 115.8, 126.1], "iao_charge": -0.79, "iao_charge_in_the_clean_stack": -0.78}, {"atom": "In39", "bonds_angstrom": {"O102": 2.13, "O125": 2.136, "O225": 2.178, "O70": 2.227, "O96": 2.261, "O204": 2.301}, "iao_charge": 1.14, "iao_charge_in_the_clean_stack": 1.18}], "new_bonds_angstrom": {"Ga7–O181": 1.99, "In24–O222": 2.43, "Ga27–O70": 1.93, "Ga36–O102": 2.18, "In39–O96": 2.26, "In39–O204": 2.3, "Zn46–Zn49": 2.53, "Zn46–O215": 1.97, "Zn46–O228": 2.1, "Zn49–O99": 2.0, "Zn50–O238": 2.06, "Zn52–O220": 2.19, "O61–Ga261": 1.89, "O62–Hf149": 2.6, "O81–Ga261": 1.88, "O99–Ga261": 1.9, "O106–Hf162": 2.09, "O108–Ga261": 2.2, "Hf150–O207": 2.32, "O238–Ga261": 1.9}, "broken_bonds_angstrom": {"Ga7–O224": 2.9, "Ga27–O81": 3.3, "In38–O62": 3.28, "In39–O61": 4.19, "In39–O181": 3.22, "Ga40–O123": 2.77, "Zn46–O99": 3.19, "Zn46–O238": 3.9, "Zn49–O96": 3.12, "Zn50–O70": 3.39, "O98–Hf148": 3.03, "O99–Hf162": 4.08, "O108–Hf156": 2.96, "Hf149–O207": 2.92}, "largest_move_of_a_host_atom_angstrom": {"within 5 Å": 2.79, "beyond": 0.89}, "included_correction_for_periodic_images_eV": 0.35, "near_atoms_angstrom": {"Ga261": [0.23, 0.43, -0.24], "O61": [-1.59, -0.08, -0.18], "O238": [1.18, -1.22, -0.28], "O81": [0.34, 0.77, 1.6], "O108": [-0.21, 0.08, -2.36], "O99": [1.25, 1.96, -0.73], "Zn54": [0.37, -0.73, 2.89], "Hf149": [0.66, -1.78, -2.34], "Ga27": [-2.76, -0.3, 1.23], "Ga35": [0.87, -2.73, 1.05], "O74": [-1.45, 2.25, -1.51], "Zn43": [-0.93, 2.2, 1.98], "Hf150": [-2.26, 0.34, -2.17], "O103": [2.08, -1.6, 2.13], "Zn46": [1.96, 1.55, 2.35], "O62": [-0.09, -3.45, -0.49], "O181": [-2.79, 1.62, 1.4], "Ga31": [-1.93, -3.11, -0.52], "O75": [-2.81, -2.26, 0.88], "O96": [3.49, 0.84, 1.29], "O256": [2.59, -1.43, -2.53], "Ga7": [-2.78, 2.72, -0.26], "O240": [-2.42, -0.8, 3.08], "O228": [0.78, 3.28, 2.51], "O225": [-3.88, 1.35, -1.2], "O133": [-1.67, 3.85, 0.9], "O125": [4.49, -0.6, -1.12], "O98": [0.71, 4.83, -0.01], "O70": [-4.68, -0.53, 1.36], "O134": [1.59, -4.41, 1.93], "O204": [4.58, 1.95, -1.9], "O203": [-1.87, -4.63, 2.02], "In39": [5.36, 0.98, 0.03], "Hf169": [1.01, -5.11, -1.66], "In38": [-0.16, 5.21, 1.81], "O107": [-4.17, 4.08, -0.13], "O224": [-3.38, 4.17, -2.7], "O102": [-5.34, 2.33, 1.65], "Hf145": [-4.78, 2.73, -3.15], "O123": [-0.37, 5.19, 3.96], "Hf157": [-1.98, 5.16, -3.95], "Hf152": [-4.31, -5.38, -1.64]}}, "higher_forms_without_the_electronic_search": {"r²SCAN": [{"eV_higher": 0.54, "net_spin_moment_mu_B": 0, "new_bonds_angstrom": {"Ga7–O181": 2.0, "Ga10–O231": 2.26, "Ga27–O70": 1.91, "In39–O96": 2.25, "In39–O204": 2.27, "Zn46–O228": 2.1, "Zn49–O134": 2.27, "Zn50–O238": 2.19, "O61–Ga261": 1.9, "O81–Ga261": 1.88, "O99–Ga261": 1.89, "O106–Hf162": 2.1, "O108–Ga261": 2.16, "Hf166–O221": 2.5, "O238–Ga261": 1.92}, "broken_bonds_angstrom": {"Ga7–O224": 2.7, "Ga27–O81": 3.01, "In38–O228": 2.72, "In39–O61": 4.03, "In39–O181": 3.25, "Ga40–O123": 2.55, "Zn46–O238": 3.62, "Zn49–O96": 3.74, "Zn50–O70": 3.54, "O99–Hf162": 3.9}}, {"eV_higher": 0.68, "net_spin_moment_mu_B": 0, "new_bonds_angstrom": {"Ga7–O181": 1.98, "Ga27–O70": 1.87, "Ga31–O203": 2.06, "In39–O96": 2.4, "In39–O204": 2.15, "Zn49–O215": 2.09, "Zn50–O238": 2.08, "Zn52–O124": 2.05, "Zn52–O220": 2.26, "O61–Ga261": 1.89, "O73–Hf164": 2.62, "O81–Ga261": 1.95, "O108–Ga261": 1.94, "Hf150–O216": 2.41, "Hf178–O242": 2.58, "O207–Ga261": 1.97, "O234–Ga261": 2.17, "O238–Ga261": 2.1}, "broken_bonds_angstrom": {"Ga7–O224": 2.92, "Ga27–O81": 3.29, "In38–O203": 2.54, "In39–O61": 3.59, "In39–O181": 3.2, "Ga40–O123": 2.73, "Zn46–O238": 2.93, "Zn49–O98": 3.12, "Zn50–O70": 3.16, "Zn52–O96": 2.37, "O108–Hf156": 3.45, "Hf151–O207": 3.57, "Hf176–O216": 3.77}}, {"eV_higher": 0.99, "net_spin_moment_mu_B": 0, "new_bonds_angstrom": {"Ga7–O181": 1.97, "Ga27–O70": 1.87, "Ga31–O111": 1.91, "In32–O233": 2.23, "Ga35–O186": 2.08, "In39–O96": 2.4, "In39–O204": 2.16, "O61–Ga261": 1.9, "O75–Ga261": 2.07, "O81–Ga261": 2.05, "O207–Ga261": 2.01, "O234–Ga261": 2.03, "O238–Ga261": 1.94}, "broken_bonds_angstrom": {"Ga7–O224": 2.98, "Ga27–O81": 3.08, "Ga31–O75": 2.72, "In39–O61": 3.59, "In39–O181": 3.32, "Zn43–O133": 3.17, "Zn49–O96": 2.84, "Zn50–O70": 2.53, "Hf151–O207": 3.27}}, {"eV_higher": 1.04, "net_spin_moment_mu_B": 0, "new_bonds_angstrom": {"Ga7–O181": 2.03, "Ga27–O70": 1.86, "In32–O233": 2.27, "In39–O96": 2.31, "In39–O204": 2.18, "Zn43–O245": 2.19, "O61–Ga261": 1.83, "O73–Hf164": 2.65, "O81–Ga261": 1.83, "O106–Hf162": 2.15, "O108–Ga261": 1.84, "Hf150–O216": 2.43, "Hf178–O242": 2.56, "O238–Ga261": 1.83}, "broken_bonds_angstrom": {"Ga7–O224": 2.86, "Ga27–O81": 3.37, "In32–O192": 2.81, "In39–O61": 3.47, "In39–O181": 3.34, "Zn43–O133": 3.09, "Zn46–O238": 3.54, "Zn49–O96": 3.34, "Zn50–O70": 2.9, "O106–Hf151": 3.27, "O108–Hf156": 3.32, "Hf176–O216": 3.67}}, {"eV_higher": 1.13, "net_spin_moment_mu_B": 0, "new_bonds_angstrom": {"Ga7–O181": 2.04, "Ga27–O70": 1.88, "Ga36–O102": 2.21, "In39–O96": 2.23, "In39–O204": 2.19, "Zn46–Zn49": 2.63, "O61–Ga261": 1.84, "O81–Ga261": 1.84, "O108–Ga261": 1.93, "O238–Ga261": 1.85}, "broken_bonds_angstrom": {"Ga7–O224": 2.58, "Ga27–O81": 3.36, "In39–O61": 3.7, "In39–O181": 3.14, "Ga40–O123": 2.59, "Zn46–O238": 3.49, "Zn49–O96": 3.3, "Zn50–O70": 3.09, "O108–Hf156": 3.02}}, {"eV_higher": 1.16, "net_spin_moment_mu_B": 0, "new_bonds_angstrom": {"Ga7–O181": 2.01, "Ga27–O70": 1.87, "Ga31–O203": 2.12, "Ga35–O186": 2.12, "In39–O96": 2.41, "In39–O204": 2.15, "O61–Ga261": 1.86, "O81–Ga261": 1.95, "O207–Ga261": 1.98, "O234–Ga261": 1.95, "O238–Ga261": 1.93}, "broken_bonds_angstrom": {"Ga7–O224": 2.78, "Ga27–O81": 3.25, "In32–O70": 2.52, "In39–O61": 3.68, "In39–O181": 3.19, "Ga40–O123": 2.67, "Zn50–O70": 2.55, "Hf151–O207": 3.6}}, {"eV_higher": 1.23, "net_spin_moment_mu_B": 0, "new_bonds_angstrom": {"Ga7–O181": 2.05, "Ga27–O70": 1.84, "Ga35–O186": 2.09, "In39–O96": 2.28, "In39–O204": 2.17, "O61–Ga261": 1.81, "O81–Ga261": 1.86, "O234–Ga261": 1.91, "O238–Ga261": 1.81}, "broken_bonds_angstrom": {"Ga7–O224": 2.68, "Ga27–O81": 3.46, "In39–O61": 3.87, "In39–O181": 3.22, "Zn46–O238": 2.73, "Zn49–O96": 3.11, "Zn50–O70": 2.65}}]}}, {"charge": "+2", "formation_energy_eV": {"HSE06": -4.41, "HISS": -5.9, "r²SCAN": -2.68}, "in_HSE06": {"net_spin_moment_mu_B": 1, "atoms": [{"atom": "Ga261", "bonds_angstrom": {"O61": 1.857, "O81": 1.891, "O99": 1.924, "O238": 1.955, "O108": 2.035}, "iao_charge": 0.98}, {"atom": "Zn46", "bonds_angstrom": {"O96": 1.88, "O99": 1.954, "O81": 2.0, "Zn49": 2.376}, "bond_angles_degrees": [86.7, 105.0, 108.2, 115.0, 118.5, 118.5], "iao_charge": 1.19, "iao_charge_in_the_clean_stack": 1.48}, {"atom": "Ga7", "bonds_angstrom": {"O74": 1.915, "O133": 1.947, "O107": 1.948, "O181": 1.963, "O225": 2.048}, "iao_charge": 1.06, "iao_charge_in_the_clean_stack": 1.06}, {"atom": "O224", "bonds_angstrom": {"Hf152": 2.038, "Hf145": 2.049, "Hf157": 2.112}, "bond_angles_degrees": [105.2, 105.8, 134.7], "iao_charge": -0.73, "iao_charge_in_the_clean_stack": -0.78}, {"atom": "Ga27", "bonds_angstrom": {"O61": 1.813, "O70": 1.908, "O240": 1.92, "O181": 1.923, "O75": 2.049}, "iao_charge": 1.07, "iao_charge_in_the_clean_stack": 1.04}, {"atom": "O81", "bonds_angstrom": {"Ga261": 1.891, "Zn43": 1.925, "Zn54": 1.976, "Zn46": 2.0}, "bond_angles_degrees": [88.0, 109.5, 110.7, 114.8, 115.4, 117.0], "iao_charge": -1.2, "iao_charge_in_the_clean_stack": -1.16}, {"atom": "In32", "bonds_angstrom": {"O230": 2.058, "O75": 2.088, "O231": 2.166, "O93": 2.192, "O70": 2.228}, "iao_charge": 1.22, "iao_charge_in_the_clean_stack": 1.19}, {"atom": "O192", "bonds_angstrom": {"Hf155": 2.04, "Hf152": 2.132, "Hf151": 2.175}, "bond_angles_degrees": [100.8, 105.3, 128.4], "iao_charge": -0.79, "iao_charge_in_the_clean_stack": -0.81}], "new_bonds_angstrom": {"Ga7–O181": 1.96, "Ga10–O231": 2.06, "Ga27–O70": 1.91, "In39–O96": 2.15, "In39–O204": 2.28, "Zn46–Zn49": 2.38, "Zn50–O238": 2.04, "O61–Ga261": 1.86, "O62–Hf149": 2.53, "O81–Ga261": 1.89, "O99–Ga261": 1.92, "O106–Hf162": 2.16, "O108–Ga261": 2.04, "Hf150–O207": 2.22, "Hf166–O184": 2.73, "O238–Ga261": 1.96}, "broken_bonds_angstrom": {"Ga7–O224": 2.92, "Ga27–O81": 3.34, "In32–O192": 2.7, "In38–O62": 3.26, "In39–O61": 4.03, "In39–O181": 3.22, "Ga40–O123": 2.85, "Zn44–O231": 2.87, "Zn46–O238": 3.22, "Zn49–O96": 3.67, "Zn50–O70": 3.46, "O98–Hf148": 3.21, "O99–Hf162": 3.54, "O108–Hf156": 3.07, "Hf149–O207": 3.32, "Hf176–O216": 2.83}, "largest_move_of_a_host_atom_angstrom": {"within 5 Å": 1.7, "beyond": 0.8}, "hirshfeld_spins": {"Zn46": 0.26, "Zn49": 0.24, "O110": 0.08, "O228": 0.06}, "hyperfine_couplings_MHz": [{"atom": "Zn46", "isotope": "Zn-67", "isotropic": 366.6, "principal_values": [348.5, 351.9, 399.4]}, {"atom": "Zn49", "isotope": "Zn-67", "isotropic": 308.6, "principal_values": [290.9, 297.8, 337.3]}, {"atom": "O110", "isotope": "O-17", "isotropic": -96.6, "principal_values": [-124.2, -83.2, -82.4]}, {"atom": "O228", "isotope": "O-17", "isotropic": -64.9, "principal_values": [-83.0, -55.9, -55.7]}], "localised_orbitals": [{"eV": 1.86, "spin": "up", "filling": 1.0, "share_on_the_near_atoms": 0.35, "largest_shares": {"Zn46": 0.25, "Zn49": 0.22, "O110": 0.09, "O228": 0.06}}], "included_correction_for_periodic_images_eV": 0.16, "near_atoms_angstrom": {"Ga261": [0.07, 0.25, -0.44], "O81": [0.39, 0.85, 1.33], "O61": [-1.7, -0.25, -0.2], "O238": [1.18, -1.35, -0.28], "O99": [1.41, 1.46, -1.11], "O108": [-0.36, -0.3, -2.35], "Zn46": [2.15, 1.56, 0.7], "O74": [-1.32, 2.07, -1.39], "Zn54": [0.51, -0.54, 2.73], "Ga35": [0.79, -2.74, 1.05], "Ga27": [-2.74, -0.31, 1.28], "Zn43": [-0.75, 2.28, 1.93], "Hf149": [0.76, -2.0, -2.33], "Hf150": [-2.35, 0.17, -2.19], "O103": [2.12, -1.64, 2.1], "O181": [-2.74, 1.61, 1.41], "O75": [-2.8, -2.33, 0.95], "Ga7": [-2.7, 2.7, -0.22], "O96": [3.64, 0.49, 1.12], "O256": [2.65, -1.52, -2.51], "O240": [-2.4, -0.75, 3.12], "O225": [-3.87, 1.34, -1.23], "O133": [-1.68, 3.9, 0.92], "Zn49": [2.16, 3.84, 1.36], "O70": [-4.63, -0.55, 1.38], "O230": [4.17, -2.87, 0.43], "Hf155": [4.05, -2.88, -1.82], "In32": [-4.85, -2.73, 0.99], "Hf151": [-3.94, -2.59, -3.26], "O107": [-4.14, 4.0, -0.12], "O224": [-3.34, 4.05, -2.73], "O93": [-4.35, -2.81, 3.12], "Hf145": [-4.78, 2.63, -3.05], "O192": [-5.01, -3.49, -1.6], "Hf157": [-1.93, 5.05, -3.96], "O231": [-4.96, -4.86, 1.38], "Hf152": [-4.24, -5.48, -1.65]}}, "higher_forms_without_the_electronic_search": {"r²SCAN": [{"eV_higher": 0.21, "net_spin_moment_mu_B": 1, "new_bonds_angstrom": {"Ga7–O181": 1.99, "Ga10–O231": 2.07, "Ga27–O70": 1.9, "In39–O96": 2.17, "In39–O204": 2.21, "Zn46–Zn49": 2.36, "Zn50–O238": 2.19, "O61–Ga261": 1.9, "O81–Ga261": 1.87, "O99–Ga261": 2.15, "O108–Ga261": 2.06, "O238–Ga261": 1.92}, "broken_bonds_angstrom": {"Ga7–O224": 2.64, "Ga27–O81": 3.35, "In38–O62": 2.7, "In39–O61": 3.96, "In39–O181": 3.21, "Ga40–O123": 2.84, "Zn44–O231": 2.73, "Zn46–O238": 3.41, "Zn49–O96": 3.59, "Zn50–O70": 3.58, "O98–Hf148": 2.96, "O109–Hf147": 2.91}}, {"eV_higher": 0.98, "net_spin_moment_mu_B": 1, "new_bonds_angstrom": {"Ga7–O181": 2.01, "Ga27–O70": 1.92, "Ga27–Ga261": 2.63, "Ga31–O203": 2.15, "Ga35–O186": 2.1, "Ga36–O102": 2.12, "In39–O96": 2.37, "In39–O204": 2.14, "Zn49–O215": 2.13, "Zn52–O220": 2.19, "O61–Hf151": 2.59, "O81–Ga261": 1.91, "O106–Hf162": 2.59, "Hf166–O221": 2.52, "O207–Ga261": 1.98, "O234–Ga261": 1.96, "O238–Ga261": 1.96}, "broken_bonds_angstrom": {"Ga7–O224": 2.82, "Ga27–O81": 3.6, "Ga27–O240": 2.76, "In32–O70": 2.57, "In39–O61": 2.99, "In39–O181": 3.15, "Ga40–O123": 2.58, "Zn49–O98": 3.14, "Hf151–O207": 3.54}}, {"eV_higher": 1.1, "net_spin_moment_mu_B": 1, "new_bonds_angstrom": {"Ga7–O181": 1.99, "Ga27–O70": 1.98, "In32–O233": 2.24, "In39–O204": 2.23, "Zn43–O245": 2.18, "Zn46–Ga261": 2.45, "O61–Ga261": 1.86, "O81–Ga261": 1.8, "O106–Hf162": 2.15, "O238–Ga261": 1.86}, "broken_bonds_angstrom": {"Ga7–O224": 2.77, "In32–O192": 2.78, "In39–O61": 3.68, "In39–O181": 3.19, "Zn43–O133": 3.43, "Zn46–O81": 3.25, "Zn46–O238": 3.35, "Zn49–O96": 3.24, "Zn50–O70": 3.09, "O106–Hf151": 3.01}}, {"eV_higher": 1.18, "net_spin_moment_mu_B": 1, "new_bonds_angstrom": {"Ga27–O70": 2.01, "In39–O204": 2.31, "Zn46–O256": 2.1, "Zn46–Ga261": 2.42, "O61–Ga261": 1.87, "O81–Ga261": 1.79, "O106–Hf162": 2.1, "Hf166–O221": 2.4, "O238–Ga261": 1.88}, "broken_bonds_angstrom": {"In39–O61": 3.42, "In39–O181": 2.73, "Zn46–O81": 3.51, "Zn46–O238": 2.98, "Zn50–O70": 2.81, "O106–Hf151": 2.99}}]}}, {"charge": "+1", "formation_energy_eV": {"HSE06": -1.63, "HISS": -2.38, "r²SCAN": -0.96}, "in_HSE06": {"net_spin_moment_mu_B": 0, "atoms": [{"atom": "Ga261", "bonds_angstrom": {"O81": 1.824, "O61": 1.903, "O238": 1.922, "Zn46": 2.296}, "bond_angles_degrees": [87.7, 93.7, 102.0, 106.9, 110.2, 148.5], "iao_charge": 0.26}, {"atom": "Ga6", "bonds_angstrom": {"O203": 1.86, "O118": 1.885, "O234": 1.897, "O75": 1.959, "O240": 2.07}, "iao_charge": 1.08, "iao_charge_in_the_clean_stack": 1.07}, {"atom": "O93", "bonds_angstrom": {"In32": 2.123, "In24": 2.13, "In37": 2.135}, "bond_angles_degrees": [103.2, 105.3, 141.0], "iao_charge": -0.86, "iao_charge_in_the_clean_stack": -0.83}, {"atom": "Ga7", "bonds_angstrom": {"O133": 1.82, "O225": 1.905, "O74": 1.95, "O181": 1.998, "O107": 2.17}, "iao_charge": 1.09, "iao_charge_in_the_clean_stack": 1.06}, {"atom": "O224", "bonds_angstrom": {"Hf152": 2.041, "Hf145": 2.068, "Hf157": 2.135}, "bond_angles_degrees": [104.9, 107.3, 126.9], "iao_charge": -0.75, "iao_charge_in_the_clean_stack": -0.78}, {"atom": "In32", "bonds_angstrom": {"O230": 2.067, "O93": 2.123, "O233": 2.224, "O75": 2.253, "O70": 2.289, "O231": 2.365}, "iao_charge": 1.2, "iao_charge_in_the_clean_stack": 1.19}, {"atom": "O192", "bonds_angstrom": {"Hf151": 2.02, "Hf155": 2.125, "Hf152": 2.255}, "bond_angles_degrees": [99.2, 124.4, 125.2], "iao_charge": -0.79, "iao_charge_in_the_clean_stack": -0.81}, {"atom": "In39", "bonds_angstrom": {"O102": 2.128, "O225": 2.152, "O125": 2.166, "O204": 2.205, "O70": 2.22, "O96": 2.302}, "iao_charge": 1.14, "iao_charge_in_the_clean_stack": 1.18}], "new_bonds_angstrom": {"Ga7–O181": 2.0, "Ga27–O70": 1.96, "In32–O233": 2.22, "In39–O96": 2.3, "In39–O204": 2.2, "Zn46–Ga261": 2.3, "O61–Ga261": 1.9, "O81–Ga261": 1.82, "O106–Hf162": 2.18, "O238–Ga261": 1.92}, "broken_bonds_angstrom": {"Ga6–O93": 2.64, "Ga7–O224": 2.77, "In32–O192": 2.85, "In39–O61": 3.71, "In39–O181": 3.18, "Zn43–O133": 3.29, "Zn46–O81": 3.39, "Zn46–O238": 3.4, "Zn49–O96": 3.24, "Zn50–O70": 3.13, "O106–Hf151": 3.12}, "largest_move_of_a_host_atom_angstrom": {"within 5 Å": 1.13, "beyond": 0.72}, "localised_orbitals": [{"eV": 0.79, "spin": "both", "filling": 1.0, "share_on_the_near_atoms": 0.71, "largest_shares": {"Ga261": 0.23, "Zn46": 0.22, "O99": 0.1, "O81": 0.09}}], "included_correction_for_periodic_images_eV": 0.04, "near_atoms_angstrom": {"Ga261": [0.0, 0.0, 0.0], "O81": [-0.56, 0.04, 1.74], "O61": [-1.83, -0.1, -0.51], "O238": [0.31, -1.88, -0.27], "Zn46": [2.03, 1.05, -0.21], "Ga27": [-2.49, -0.25, 1.3], "O108": [-0.28, 0.15, -2.99], "O74": [-1.16, 2.33, -1.52], "Hf149": [0.42, -1.76, -2.48], "Zn43": [-0.65, 1.77, 2.5], "Zn54": [0.58, -0.91, 3.02], "Hf150": [-2.15, 0.65, -2.33], "Ga35": [0.95, -3.03, 1.09], "O256": [2.37, -1.24, -2.06], "O103": [2.24, -1.71, 1.88], "O75": [-2.39, -2.2, 1.03], "O181": [-2.6, 1.73, 1.39], "O96": [3.57, 0.81, 0.91], "O234": [-0.03, -2.72, 2.68], "Ga7": [-2.58, 2.83, -0.28], "O240": [-2.4, -0.93, 3.24], "O225": [-3.71, 1.67, -1.28], "Ga6": [-1.91, -2.9, 2.8], "O133": [-1.78, 4.21, 0.6], "O70": [-4.43, -0.53, 1.27], "O125": [4.7, -0.54, -1.23], "Hf155": [3.98, -2.6, -1.9], "O230": [4.46, -2.7, 0.28], "O233": [-3.26, -4.25, -0.16], "In32": [-4.56, -2.78, 0.89], "In39": [-5.35, 1.0, -0.05], "Hf151": [-3.57, -2.57, -3.19], "O203": [-1.98, -4.65, 2.19], "O204": [4.84, 2.09, -1.78], "In37": [-4.46, -0.8, 3.57], "O224": [-3.3, 4.16, -2.61], "O107": [-4.24, 4.21, -0.07], "O118": [-2.0, -3.26, 4.65], "O102": [-5.35, 2.22, 1.7], "O93": [-4.55, -2.86, 3.01], "O192": [-4.99, -3.21, -1.9], "Hf145": [-4.76, 2.79, -3.13], "Hf157": [-1.88, 5.09, -3.91], "Hf152": [-4.3, -5.35, -1.64], "O231": [5.49, -4.9, 1.38], "In24": [5.46, -4.68, 3.52]}}, "higher_forms_without_the_electronic_search": {"r²SCAN": [{"eV_higher": 0.05, "net_spin_moment_mu_B": 0, "new_bonds_angstrom": {"Ga7–O181": 2.0, "Ga27–O70": 1.99, "Ga36–O102": 2.22, "In39–O96": 2.29, "In39–O204": 2.22, "Zn46–Ga261": 2.29, "O61–Ga261": 1.9, "O81–Ga261": 1.83, "O106–Hf162": 2.73, "O238–Ga261": 1.92}, "broken_bonds_angstrom": {"Ga7–O224": 2.72, "In39–O61": 3.76, "In39–O181": 3.14, "Zn43–O133": 3.21, "Zn46–O81": 3.36, "Zn46–O238": 3.36, "Zn49–O96": 3.12, "Zn50–O70": 3.17}}, {"eV_higher": 0.09, "net_spin_moment_mu_B": 0, "new_bonds_angstrom": {"Ga7–O181": 1.97, "Ga10–O231": 2.04, "Ga27–O70": 1.91, "In39–O96": 2.15, "In39–O204": 2.2, "Zn46–Zn49": 2.25, "Zn46–Zn53": 2.69, "Zn50–O238": 2.05, "O61–Ga261": 1.86, "O62–Hf149": 2.44, "O74–Ga261": 2.12, "O81–Ga261": 1.86, "O108–Ga261": 2.05, "Hf150–O207": 2.16, "O238–Ga261": 1.97}, "broken_bonds_angstrom": {"Ga7–O224": 2.77, "Ga27–O81": 3.46, "In38–O62": 3.34, "In39–O61": 4.01, "In39–O181": 3.19, "Ga40–O123": 3.0, "Zn44–O231": 3.03, "Zn46–O238": 3.26, "Zn49–O96": 3.58, "Zn50–O70": 3.51, "O98–Hf148": 3.31, "O108–Hf156": 2.94, "O109–Hf147": 2.89, "Hf149–O207": 3.31}}, {"eV_higher": 0.12, "net_spin_moment_mu_B": 0, "new_bonds_angstrom": {"Ga7–O181": 1.97, "Ga10–O231": 2.03, "Ga27–O70": 1.92, "In39–O96": 2.14, "In39–O204": 2.26, "Zn46–Zn49": 2.25, "Zn46–Zn53": 2.64, "Zn50–O238": 2.04, "O61–Ga261": 1.85, "O62–Hf149": 2.53, "O81–Ga261": 1.87, "O99–Ga261": 1.9, "O106–Hf162": 2.18, "O108–Ga261": 2.23, "Hf150–O207": 2.25, "O238–Ga261": 1.96}, "broken_bonds_angstrom": {"Ga7–O224": 2.79, "Ga27–O81": 3.42, "In38–O62": 3.28, "In39–O61": 4.08, "In39–O181": 3.24, "Ga40–O123": 3.0, "Zn44–O231": 2.98, "Zn46–O238": 3.32, "Zn49–O96": 3.61, "Zn50–O70": 3.54, "O98–Hf148": 3.28, "O99–Hf162": 3.27, "O109–Hf147": 2.89, "Hf149–O207": 3.18}}, {"eV_higher": 0.26, "net_spin_moment_mu_B": 0, "new_bonds_angstrom": {"Ga7–O181": 1.96, "Ga27–O70": 1.93, "Ga27–Ga261": 2.36, "Ga35–O186": 2.11, "Ga36–O102": 2.16, "In39–O96": 2.44, "In39–O204": 2.16, "Zn49–O215": 2.15, "Zn52–O220": 2.27, "O61–Hf151": 2.38, "O81–Ga261": 1.89, "O234–Ga261": 2.03, "O238–Ga261": 1.91}, "broken_bonds_angstrom": {"Ga6–O93": 2.62, "Ga7–O224": 2.8, "Ga27–O81": 3.7, "Ga27–O240": 2.77, "In32–O70": 2.51, "In39–O61": 2.9, "In39–O181": 3.1, "Zn49–O98": 3.17, "Zn50–O70": 2.5}}, {"eV_higher": 1.01, "net_spin_moment_mu_B": 0, "new_bonds_angstrom": {"Ga35–Ga261": 2.35, "Zn54–O96": 2.02, "O67–Hf155": 2.33, "O100–Hf149": 2.37, "Hf175–O189": 2.8, "O186–Ga261": 1.96, "O238–Ga261": 1.87, "O256–Ga261": 1.9}, "broken_bonds_angstrom": {"Ga35–O62": 2.87, "Ga35–O238": 3.34, "Zn50–O96": 2.67, "Zn54–O234": 2.9, "O67–Hf145": 3.58, "O125–Hf155": 3.3, "Hf149–O256": 3.65}}]}}], "charges_tried_and_not_held": {"r²SCAN": {"0": "an electron lay in the stack's own empty states, wholly or in part"}}, "agreement_of_the_functionals": {"formation_energies_of_one_sign": "3 of 3"}, "run_times": ["r²SCAN relaxation in our DFT code (260 atoms): 227 s on 16 vCPUs (AMD EPYC).", "search of the defect's forms with the learned potential PET-MAD, 2 runs (261 atoms): 427 to 603 s each on 16 vCPUs (AMD EPYC, Intel Xeon).", "r²SCAN single point with a search for lower states in our DFT code (260 atoms): 201 s on 32 vCPUs (AMD EPYC).", "r²SCAN rough single points on the proposed forms in our DFT code, 8 runs (261 atoms): 214 to 452 s each on 16 vCPUs (AMD EPYC 9755, Intel Xeon 6975P-C, Intel Xeon Platinum 8375C).", "r²SCAN relaxation in our DFT code, 31 runs (260 to 261 atoms): 16 to 47 s each on one H100.", "relaxations with a learned potential, and not DFT, 6 runs (261 atoms): 11 to 26 s each on one shared H100.", "r²SCAN single point with a search for lower states in our DFT code, 4 runs (261 atoms): 20 to 32 s each on one H100.", "HSE06 relaxation in our DFT code (260 atoms): 405 s on 32 vCPUs (AMD EPYC).", "HSE06 single point with a search for lower states in our DFT code (260 atoms): 1,134 s on 32 vCPUs (AMD EPYC).", "HSE06 relaxation in our DFT code, 6 runs (261 to 521 atoms): 29 to 202 s each on one H100.", "HSE06 single point with a search for lower states in our DFT code, 5 runs (261 atoms): 63 to 212 s each on one H100.", "HISS single point with a search for lower states in our DFT code, 3 runs (261 atoms): 78 to 85 s each on one H100.", "HISS single point with a search for lower states in our DFT code (260 atoms): 1,857 s on 32 vCPUs (Intel Xeon).", "TASK single point with a search for lower states in our DFT code, 3 runs (261 atoms): 19 s each on one H100.", "TASK single point with a search for lower states in our DFT code (260 atoms): 219 s on 32 vCPUs (AMD EPYC).", "HSE06 relaxation in our DFT code (520 atoms): 54 s on one H200."]}